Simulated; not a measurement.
{"formula": "GaN", "space_group": "P6_3mc", "property": "a dopant's or impurity's charge states, levels and formation energy", "of": {"defect": "interstitial Pd"}, "series": ["Guests between the atoms in GaN (P6_3mc)", "Pd between the atoms in different crystals"], "results": {"r²SCAN": {"method": {"name": "r²SCAN supercell at one k-point, searched from several starting structures in PBEsol, corrected for its size, and set against HSE06's band edges, with the energies of the states that are stable or nearly so from a larger supercell of 140 atoms", "program": "VASP 6.6.1 for the supercells and the alignment of the band edges, and our DFT code for the host's permittivities, gap in HSE06 and competing phases, with our own scripts for the search, the relaxations and the size correction", "known_error": "As it's run here, against 10 measured levels of interstitials (all in Si or Ge), this method was 0.08 eV off on average, or 7% of the gap (18% at worst), where guessing mid-gap is 27% off. Any that it didn't find in the gap (2) count as at its edge. That passed our mark. As it's run here, against 33 measured levels of 4d and 5d metals on a site (21 in Si or Ge), this method was 0.18 eV off on average, or 14% of the gap (35% at worst), and mostly too high, where guessing mid-gap is 26% off. Any that it didn't find in the gap (5) count as at its edge. That passed our mark. The tests of the method as it's run here weren't blind: the calculation, and our rules for which values count, were refined after results on those cases had been seen, though nothing was fitted to them. Formation energies were checked only for 8 interstitial 3d metals in Si, and were 0.43 eV (16%) from measured ones on average, and mostly too low.", "formation_energies": "They are VASP's, all lowered by 0.16 eV, which is our DFT code's difference from it on single points at a charge of 0, each with its own elements. That is because VASP's PAW files here are lighter."}, "values": {"host_band_gap_in_HSE06_eV": 3.21, "stable_charges": [3, 2, 1, 0], "further_charges_may_be_stable": true, "transition_levels": [{"charges": "+3/+2", "above_valence_band_eV": 0.09, "below_conduction_band_eV": 3.13}, {"charges": "+2/+1", "above_valence_band_eV": 0.83, "below_conduction_band_eV": 2.39}, {"charges": "+1/0", "above_valence_band_eV": 1.2, "below_conduction_band_eV": 2.01}], "formation_energy_with_fermi_level_at_valence_band_top_eV": {"+4": 5.54, "+3": 5.16, "+2": 5.25, "+1": 6.07, "0": 7.27}, "formation_energy_with_fermi_level_in_mid_gap_eV": 7.27, "growth_for_these_energies": {"favours_the_defect": "most", "chemical_potentials_from_elements_at_0_K_eV": {"Pd": -1.05}, "in_equilibrium_with": ["N₂ gas at 1000 K and 1 bar", "solid PdGa from the Materials Project"]}, "unpaired_electrons": {"+3": 1, "+2": 2, "+1": 1, "0": 0}, "capture_of_a_carrier": {"charge_before": 1, "captures": "electron", "zero_phonon_line_eV": 2.01, "relaxation_energy_eV": 0.7, "mean_phonon_energy_meV": 57, "huang_rhys_factor": 12.4, "classical_barrier_to_nonradiative_capture_eV": 0.61, "emission_peak_if_radiative_eV": 1.31, "emission_width_at_300_K_eV": 0.53}}, "bader_charges": {"method": "Bader's partition of r²SCAN's density in our DFT code, on VASP's structures and spins, in units of e. They are usually much smaller than formal charges.", "by_the_cell's_charge": {"+3": {"guest": 0.62, "nearest_neighbours": [{"element": "Ga", "count": 3, "mean_charge": 1.65, "in_the_perfect_crystal": 1.67}, {"element": "N", "count": 5, "mean_charge": -1.5, "in_the_perfect_crystal": -1.67}]}, "+2": {"guest": 0.43, "nearest_neighbours": [{"element": "Ga", "count": 3, "mean_charge": 1.64, "in_the_perfect_crystal": 1.67}, {"element": "N", "count": 5, "mean_charge": -1.55, "in_the_perfect_crystal": -1.67}]}, "+1": {"guest": 0.04, "nearest_neighbours": [{"element": "Ga", "count": 2, "mean_charge": 1.53, "in_the_perfect_crystal": 1.67}, {"element": "N", "count": 3, "mean_charge": -1.49, "in_the_perfect_crystal": -1.67}]}, "0": {"guest": -0.15, "nearest_neighbours": [{"element": "Ga", "count": 3, "mean_charge": 1.57, "in_the_perfect_crystal": 1.67}, {"element": "N", "count": 3, "mean_charge": -1.57, "in_the_perfect_crystal": -1.67}]}}}, "second_code": {"method": "Our DFT code repeated the stable states in r²SCAN as single points on VASP's structures and spins, with its own PAW files and its own energies of the elements. It then searched each for a lower electronic state, with the spin free and the atoms held. The structures, the band edges, any change in a larger supercell and any hydrogen-like estimate are taken from the first calculation, so those aren't checked.", "levels_above_valence_band": {"(+3/+2)": {"VASP_eV": 0.09, "dft_eV": 0.09, "difference_as_percent_of_the_gap": 0.1}, "(+2/+1)": {"VASP_eV": 0.83, "dft_eV": 0.84, "difference_as_percent_of_the_gap": 0.4}, "(+1/0)": {"VASP_eV": 1.2, "dft_eV": 1.2, "difference_as_percent_of_the_gap": -0.1}}, "formation_energy_from_the_elements_in_mid_gap": {"VASP_eV": 6.38, "dft_eV": 6.22, "difference_as_percent": -2.5}, "search_by_charge": {"+3": "It found no state more than 0.05 eV lower.", "+2": "It found no state more than 0.05 eV lower.", "+1": "It found no state more than 0.05 eV lower.", "0": "It found no state more than 0.05 eV lower."}}, "g0w0": {"method": "Our DFT code ran G₀W₀ from r²SCAN, without spin–orbit coupling, on the host's own cell, with a k-mesh of 5×5×3, and on the defect's closed shells, with the supercell's 72 sites and one k-point. A closed shell's quasiparticle gives the level with the atoms held, and our own code corrects that for the cell's size, taking its charge as a point. VASP's energy of the relaxation that follows is added where an electron leaves, and subtracted where one arrives. A level that takes several electrons at once is the mean of its steps. These levels weren't converged in the cell's size or checked against measurements, and a d or f level can depend strongly on the functional from which G₀W₀ starts.", "host's_gap_eV": 3.54, "levels": {"(+1/0)": {"r²SCAN's_level_as_percent_of_HSE06's_gap": 37, "G₀W₀'s_level_above_its_valence_band_eV": 1.24, "as_percent_of_its_gap": 35, "steps": [{"from_charge": 0, "to_charge": 1, "G₀W₀'s_level_with_the_atoms_held_eV": 0.84, "r²SCAN's_relaxation_energy_eV": 0.5, "change_in_a_larger_supercell_eV": -0.1}]}}}}, "HSE06": {"method": {"name": "HSE06 supercell at one k-point, with the atoms relaxed from where r²SCAN left them after a search in PBEsol, and corrected for its size, with r²SCAN's changes of energy in a larger supercell of 140 atoms", "program": "Our DFT code, after the semilocal runs in VASP 6.6.1, with our own scripts for the search, the relaxations and the size correction", "known_error": "As it's run here, against 9 measured levels of interstitials (all in Si or Ge), this method was 0.13 eV off on average, or 12% of the gap (28% at worst), where guessing mid-gap is 26% off. Any that it didn't find in the gap (2) count as at its edge. That missed our pass mark, since it lacked over a fifth of the levels. It gave no value for 1 more. As it's run here, against 33 measured levels of 4d and 5d metals on a site (21 in Si or Ge), this method was 0.12 eV off on average, or 10% of the gap (32% at worst), and mostly too high, where guessing mid-gap is 26% off. Any that it didn't find in the gap (6) count as at its edge. That passed our mark. The tests of the method as it's run here weren't blind: the calculation, and our rules for which values count, were refined after results on those cases had been seen, though nothing was fitted to them."}, "values": {"host_band_gap_eV": 3.21, "stable_charges": [2, 1, 0], "further_charges_may_be_stable": true, "transition_levels": [{"charges": "+2/+1", "above_valence_band_eV": 0.8, "below_conduction_band_eV": 2.41}, {"charges": "+1/0", "above_valence_band_eV": 1.1, "below_conduction_band_eV": 2.12}], "capture_of_a_carrier": {"charge_before": 1, "captures": "electron", "zero_phonon_line_eV": 2.12, "relaxation_energy_eV": 0.78, "mean_phonon_energy_meV": 62, "huang_rhys_factor": 12.5, "classical_barrier_to_nonradiative_capture_eV": 0.58, "emission_peak_if_radiative_eV": 1.34, "emission_width_at_300_K_eV": 0.57}}}, "DD-RSH-CAM": {"method": {"name": "DD-RSH-CAM supercell at one k-point, with the atoms relaxed from where r²SCAN left them after a search in PBEsol, and corrected for its size, with r²SCAN's changes of energy in a larger supercell of 140 atoms", "program": "Our DFT code, after the semilocal runs in VASP 6.6.1, with our own scripts for the search, the relaxations and the size correction", "known_error": "As it's run here, against 9 measured levels of interstitials (all in Si or Ge), this method was 0.23 eV off on average, or 20% of the gap (54% at worst), and mostly too high, where guessing mid-gap is 26% off. Any that it didn't find in the gap (2) count as at its edge. That missed our pass mark, since it lacked over a fifth of the levels. It gave no value for 1 more. As it's run here, against 31 measured levels of 4d and 5d metals on a site (21 in Si or Ge), this method was 0.17 eV off on average, or 13% of the gap (32% at worst), and mostly too high, where guessing mid-gap is 25% off. Any that it didn't find in the gap (6) count as at its edge. That passed our mark. It gave no value for 2 more. The tests of the method as it's run here weren't blind: the calculation, and our rules for which values count, were refined after results on those cases had been seen, though nothing was fitted to them."}, "values": {"host_band_gap_eV": 3.63, "stable_charges": [3, 2, 1, 0], "further_charges_may_be_stable": true, "transition_levels": [{"charges": "+3/+2", "above_valence_band_eV": 0.03, "below_conduction_band_eV": 3.6}, {"charges": "+2/+1", "above_valence_band_eV": 1.37, "below_conduction_band_eV": 2.26}, {"charges": "+1/0", "above_valence_band_eV": 1.48, "below_conduction_band_eV": 2.15}], "capture_of_a_carrier": {"charge_before": 1, "captures": "electron", "zero_phonon_line_eV": 2.15, "relaxation_energy_eV": 0.82, "mean_phonon_energy_meV": 62, "huang_rhys_factor": 13.1, "classical_barrier_to_nonradiative_capture_eV": 0.55, "emission_peak_if_radiative_eV": 1.34, "emission_width_at_300_K_eV": 0.58}}}}, "agreement": "The functionals r²SCAN, HSE06 and DD-RSH-CAM agree that this defect can turn positive (a donor level), but not on its charges: in r²SCAN and DD-RSH-CAM it is stable at a charge of +3, +2, +1 and 0; in HSE06 at +2, +1 and 0. A level counts here however deep it is, and needn't dope the crystal. Further charges may be stable in each. Of the levels that can be compared, (+2/+1) differs most: r²SCAN, HSE06 and DD-RSH-CAM put it 26%, 25% and 38% of the way up their gaps, and differ by 13% of the gap. These results aren't independent: the hybrids start from r²SCAN's structures and spins, or from each other's, and try no other charge, and r²SCAN takes HSE06's band edges.", "formation_energy_from_the_elements_in_mid_gap": {"about": "The guest comes from its element at 0 K, and any atom that it replaces returns to its own, so no compound limits their chemical potentials. The Fermi level is in the middle of HSE06's gap, and each method has its own lowest charge there. The elements have r²SCAN's structures and magnetic orders in each method, but for weak moments and moves worth under 0.05 eV, and any change that r²SCAN found in a larger supercell is added in each. Unless it's noted otherwise, the r²SCAN and rev-vdW-DF2 values are VASP's, shifted by our DFT code's difference from it on single points in r²SCAN. The HSE06 value comes from the same code and supercells as its levels, with no dispersion forces. The rev-vdW-DF2 value comes from single points in VASP on r²SCAN's structures and spins, at each charge within 0.5 eV of the lowest in r²SCAN. HSE06's and rev-vdW-DF2's formation energies haven't been checked against measurements. HSE06's value rests on elemental Pd, and a hybrid is poorly suited to a metal with partly filled d bands.", "r²SCAN": {"program": "VASP, shifted towards our DFT code", "charge": 0, "energy_eV": 6.22}, "HSE06": {"program": "our DFT code", "charge": 0, "energy_eV": 6.02, "by_charge_with_fermi_level_at_valence_band_top_eV": {"+2": 4.12, "+1": 4.92, "0": 6.02}}, "rev-vdW-DF2": {"program": "VASP, shifted towards our DFT code", "charge": 0, "energy_eV": 6.09}, "agreement": {"on_the_sign": "they agree", "spread_eV": 0.2, "spread_as_percent_of_the_mean_size": 3}}, "explaining_quantities": {"about": "These are for the first supercell, and the charges that came out stable, except those whose energy is only an estimate. Each functional relaxes from the last one's structure, and stops once it's predicted to gain under 8 meV more (16 in r²SCAN, after its first step), so distances may be a few hundredths of an Å off its own minimum, or still the last one's. One k-point can split bonds that should be equal, by as much as 6% for a soft centre in a narrow gap, and so a splitting of that size doesn't show a real distortion. A guest's move off its site may be false too. Orbitals are Kohn–Sham ones at the supercell's one k-point, which misses the band edges, and count from that functional's own valence-band top with no correction for the cell's charge, so they aren't transition levels. The nearest atoms needn't all be bonded.", "host_band_edges_on_r²SCAN's_structure_with_the_mean_potentials_aligned": {"r²SCAN": {"valence_band_top_eV": 0.0, "conduction_band_bottom_eV": 2.33}, "HSE06": {"valence_band_top_eV": -0.56, "conduction_band_bottom_eV": 2.65}}, "host_static_permittivity_in_r²SCAN_principal_values": [9.6, 9.6, 10.6], "r²SCAN": {"moments_and_shares": "within VASP's atomic spheres", "by_charge": {"+3": {"nearest_atoms_Å": {"N": [2.07, 2.19, 2.2, 2.35, 2.35, 2.54], "Ga": [2.37, 2.39, 2.39]}, "largest_move_of_a_host_atom_Å": 0.89, "the_cell's_moment_μB": 1, "moment_on_the_guest_μB": 0.41, "highest_filled_orbital": {"eV": -0.03, "percent_on_the_guest": 34}, "lowest_empty_orbital": {"eV": 0.59, "percent_on_the_guest": 43}}, "+2": {"nearest_atoms_Å": {"N": [2.09, 2.3, 2.32, 2.35, 2.37], "Ga": [2.32, 2.42, 2.43, 2.6]}, "largest_move_of_a_host_atom_Å": 0.9, "the_cell's_moment_μB": 2, "moment_on_the_guest_μB": 0.87, "highest_filled_orbital": {"eV": 0.15, "percent_on_the_guest": 37}, "lowest_empty_orbital": {"eV": 1.13, "percent_on_the_guest": 55}}, "+1": {"nearest_atoms_Å": {"N": [1.93, 2.1, 2.27], "Ga": [2.23, 2.3]}, "largest_move_of_a_host_atom_Å": 0.64, "the_cell's_moment_μB": 1, "moment_on_the_guest_μB": 0.32, "highest_filled_orbital": {"eV": 0.37, "percent_on_the_guest": 36}, "lowest_empty_orbital": {"eV": 1.18, "percent_on_the_guest": 39}}, "0": {"nearest_atoms_Å": {"N": [2.01, 2.07, 2.39], "Ga": [2.19, 2.36, 2.43, 2.47]}, "largest_move_of_a_host_atom_Å": 0.72, "the_cell's_moment_μB": 0, "highest_filled_orbital": {"eV": 0.83, "percent_on_the_guest": 41}, "lowest_empty_orbital": {"eV": 3.37, "percent_on_the_guest": 3}}}}, "HSE06": {"moments_and_shares": "Hirshfeld's and Voronoi's, in our DFT code", "by_charge": {"+2": {"nearest_atoms_Å": {"N": [2.08, 2.28, 2.3, 2.33, 2.35], "Ga": [2.34, 2.42, 2.43]}, "largest_move_of_a_host_atom_Å": 0.91, "the_cell's_moment_μB": 2, "moment_on_the_guest_μB": 0.92, "highest_filled_orbital": {"eV": 0.05, "percent_on_the_guest": 25}, "lowest_empty_orbital": {"eV": 2.08, "percent_on_the_guest": 38}}, "+1": {"nearest_atoms_Å": {"N": [1.9, 2.07, 2.25], "Ga": [2.23, 2.3]}, "largest_move_of_a_host_atom_Å": 0.6, "the_cell's_moment_μB": 1, "moment_on_the_guest_μB": 0.34, "highest_filled_orbital": {"eV": 0.39, "percent_on_the_guest": 26}, "lowest_empty_orbital": {"eV": 2.18, "percent_on_the_guest": 31}}, "0": {"nearest_atoms_Å": {"N": [2.0, 2.04, 2.38], "Ga": [2.16, 2.36, 2.44, 2.47]}, "largest_move_of_a_host_atom_Å": 0.69, "the_cell's_moment_μB": 0, "highest_filled_orbital": {"eV": 0.83, "percent_on_the_guest": 32}, "lowest_empty_orbital": {"eV": 4.27, "percent_on_the_guest": 2}}}}, "DD-RSH-CAM": {"moments_and_shares": "Hirshfeld's and Voronoi's, in our DFT code", "by_charge": {"+3": {"nearest_atoms_Å": {"N": [2.04, 2.15, 2.18, 2.32, 2.33, 2.52], "Ga": [2.38, 2.39, 2.4]}, "largest_move_of_a_host_atom_Å": 0.9, "the_cell's_moment_μB": 1, "moment_on_the_guest_μB": 0.45, "highest_filled_orbital": {"eV": -0.2, "percent_on_the_guest": 16}, "lowest_empty_orbital": {"eV": 2.13, "percent_on_the_guest": 37}}, "+2": {"nearest_atoms_Å": {"N": [2.08, 2.28, 2.3, 2.32, 2.34], "Ga": [2.35, 2.42, 2.43]}, "largest_move_of_a_host_atom_Å": 0.92, "the_cell's_moment_μB": 2, "moment_on_the_guest_μB": 0.98, "highest_filled_orbital": {"eV": -0.1, "percent_on_the_guest": 19}, "lowest_empty_orbital": {"eV": 2.88, "percent_on_the_guest": 38}}, "+1": {"nearest_atoms_Å": {"N": [1.9, 2.07, 2.26], "Ga": [2.22, 2.29]}, "largest_move_of_a_host_atom_Å": 0.6, "the_cell's_moment_μB": 1, "moment_on_the_guest_μB": 0.35, "highest_filled_orbital": {"eV": 0.46, "percent_on_the_guest": 25}, "lowest_empty_orbital": {"eV": 3.01, "percent_on_the_guest": 30}}, "0": {"nearest_atoms_Å": {"N": [1.99, 2.04, 2.38], "Ga": [2.18, 2.36, 2.43, 2.48]}, "largest_move_of_a_host_atom_Å": 0.69, "the_cell's_moment_μB": 0, "highest_filled_orbital": {"eV": 0.92, "percent_on_the_guest": 32}, "lowest_empty_orbital": {"eV": 4.79, "percent_on_the_guest": 2}}}}}, "structure": {"host": {"relaxed_in": "r²SCAN", "relaxed_by": "our DFT code", "cell": {"a": 3.184, "c": 5.184}, "sites": [["Ga", "2b", "1/3", "2/3", 0], ["N", "2b", "1/3", "2/3", 0.3768]], "starting_structure": "a calculated one from the Materials Project"}, "defect_in_r²SCAN": {"supercell_vectors_Å": [[9.552, 0.0, 0.0], [4.776, 8.272, 0.0], [0.0, 0.0, 10.369]], "the_16_nearest_atoms_from_the_guest_by_charge_Å": {"+3": [["N", 0.03, 1.48, 1.44], ["N", -1.51, -1.13, 1.11], ["N", 1.58, 0.6, -1.4], ["N", 1.64, -1.22, 1.16], ["N", -1.69, 0.59, -1.53], ["Ga", -0.07, 1.68, -1.67], ["Ga", -1.74, -1.33, -0.94], ["Ga", 1.76, -1.37, -0.86], ["N", 0.01, -2.11, -1.42], ["Ga", -1.67, 0.7, 1.96], ["Ga", 1.71, 0.63, 1.96], ["Ga", 0.04, -2.19, 1.84], ["Ga", 3.19, 1.56, -0.75], ["Ga", -3.22, 1.56, -0.78], ["N", -3.18, 1.56, 1.16], ["N", 3.2, 1.55, 1.18]], "+2": [["N", 0.02, 1.41, 1.54], ["N", -1.63, 0.45, -1.56], ["Ga", 0.03, 1.54, -1.73], ["N", 1.66, 0.45, -1.55], ["N", -1.58, -1.34, 1.11], ["N", 1.61, -1.34, 1.12], ["Ga", -1.67, -1.48, -0.92], ["Ga", 1.7, -1.47, -0.91], ["Ga", -1.67, 0.52, 1.93], ["Ga", 1.7, 0.51, 1.92], ["N", 0.02, -2.31, -1.49], ["Ga", 0.01, -2.32, 1.78], ["Ga", -3.17, 1.4, -0.83], ["Ga", 3.21, 1.4, -0.83], ["N", -3.17, 1.4, 1.12], ["N", 3.2, 1.4, 1.12]], "+1": [["N", 1.29, -1.43, 0.02], ["N", -0.48, 2.03, 0.25], ["Ga", 1.32, 1.39, 1.15], ["N", -2.09, -0.85, 0.26], ["Ga", -0.52, -1.99, 1.05], ["Ga", 1.27, -0.94, -1.91], ["Ga", -2.09, 1.04, 0.98], ["Ga", -0.39, 1.94, -1.76], ["Ga", -2.0, -0.86, -1.74], ["N", 1.22, 0.98, -2.36], ["N", -0.41, -1.79, -2.39], ["N", -1.99, 1.0, -2.33], ["N", 1.23, 1.05, 2.99], ["N", -0.4, -1.78, 2.92], ["N", 2.84, 1.97, 0.26], ["Ga", 2.85, -1.87, 0.94]], "0": [["N", 1.17, -1.64, 0.05], ["N", -0.53, 1.98, 0.29], ["Ga", 1.32, 1.28, 1.19], ["Ga", -0.5, -2.07, 1.0], ["N", -2.14, -1.03, 0.3], ["Ga", 1.21, -1.07, -1.81], ["Ga", -2.09, 0.88, 0.98], ["Ga", -0.42, 1.84, -1.71], ["N", 1.19, 0.87, -2.35], ["Ga", -2.04, -0.98, -1.68], ["N", -0.47, -1.91, -2.37], ["N", -2.03, 0.88, -2.3], ["N", 1.2, 0.95, 3.04], ["N", 2.84, 1.86, 0.3], ["Ga", 2.76, -1.92, 0.93], ["N", -0.44, -1.89, 2.92]]}}}, "notes": {"on all the methods": ["Charges from +4 to 0 were calculated, in a supercell of 72 atoms whose images lie 9.6 Å apart. There, at one mean-value k-point, away from Γ, VASP relaxed 92 defect structures with PBEsol, and then, with r²SCAN, the best at each charge that the defect held. A relaxation stops, often at its first step in the second functional, once it is predicted to gain under 4 meV more in the first or 8 meV in the second (16 after its first step), and that gain is counted. One that runs out of steps may have up to 50 meV left. The size correction (after Kumagai and Oba) uses a static permittivity of 9.6 to 10.6 by axis. Of the structures in PBEsol, 60 began from random places, at charges of +4, +3, +2, +1 and 0. Where PBEsol left other forms near the best there, the lowest few were relaxed in r²SCAN too. Last, five in PBEsol began from the best structure of a nearby charge. That stage, with its finds carried to nearby charges, lowered the first supercell's own state by 0.33 eV at +1 and 0.52 eV at 0. Since the first supercell's size can decide between close structures, three more of them, at a charge of +1, were relaxed in r²SCAN in a larger one too. So were two that came of relaxing a winner's structure at a nearby charge in the first supercell, at charges of +3 and +2. For the charge +1 such a structure lies 0.26 eV (8% of HSE06's gap) below the earlier choice there, and 0.09 eV above it in the first supercell. It takes that one's place in both cells. A structure that was replaced didn't go on to the hybrids, in which it could be the lower.", "Only its likeliest places and some random ones were calculated, so a lower one may have been missed.", "A guest that takes a host atom's site, and leaves that atom between the others, can count as this defect too, but the search often misses such forms. The values aren't compared with those of the two as separate defects, which may cost less.", "Only the nearest neighbours are listed, so longer bonds may be left out.", "Every value leaves out spin–orbit coupling, which in r²SCAN hardly changes the host's gap.", "The host was relaxed with its symmetry kept. On a coarser k-mesh that both codes took, VASP's gap with the supercell's PAW files differs from our DFT code's in HSE06 by −0.009 eV (−0.3%), and in DD-RSH-CAM by −0.003 eV (−0.1%).", "DD-RSH-CAM's share of exact exchange comes from the electronic permittivity in r²SCAN, and wasn't made self-consistent. Fitted to the screening in the random-phase approximation on r²SCAN's bands, its inverse range is 1.44 Å⁻¹.", "The search can still miss a lower structure. In 91 settled defects of a random sample, twelve further random starting structures at each charge that they held lowered the least energy at some Fermi level by over 0.1 eV in 11, in r²SCAN's first supercell. The median of those falls was 0.4 eV (17% of the gap), and the largest 1.9 eV. Counting unstable charges too, 27 of 424 states fell by over 0.1 eV. This record's values include no such further random structures.", "At a charge of +1, the stage with random starts replaced the search's earlier state, for a gain of under 0.5 eV. That earlier state may not have gone on to any larger supercell or hybrid, where it could be the lower. ", "To scale any error here, 0.1 eV is 3.1% of this crystal's gap in HSE06. The tests and other runs of ours that the methods' notes cite mostly used earlier builds of the programs."], "on r²SCAN": ["Aligned by the mean electrostatic potential, HSE06's valence-band top lies 0.56 eV below r²SCAN's, and its conduction-band bottom 0.32 eV above r²SCAN's, whose gap is 2.33 eV with the supercell's settings. Unless it is said below, a deep level stays put while those edges move, so its depth changes by that edge's shift.", "With r²SCAN, VASP also relaxed the states that are stable or nearly so in a larger supercell, of 140 atoms whose images lie 12.2 Å apart, and corrected them likewise. That changed their energies by −0.03 eV at +3, −0.01 eV at +2, −0.16 eV at +1 and −0.26 eV at 0. The results include those changes, while the structures and the relaxation that follows a capture are the first cell's. Any other charge takes the change of the nearest one that was repeated, or of that one's earlier structure where the larger cell chose another. Counting from the valence-band top, and with the structures that the larger cell chose, the first cell alone gave (+3/+2) at 0.06 eV; (+2/+1) at 0.97 eV; (+1/0) at 1.30 eV. A still larger cell might move (+2/+1) and the formation energy by up to as much again, either way.", "At a charge of +2, with two unpaired electrons and 48% of the atoms' spin on one Pd, it has 5 N at 2.09 to 2.37 Å and 3 Ga at 2.32 to 2.43 Å, and one Ga atom has moved 0.9 Å away from it. At a charge of +1, with one unpaired electron and 74% of the atoms' spin on one N and one Pd, it has 3 N at 1.93 to 2.27 Å and 2 Ga at 2.23 to 2.30 Å. At a charge of +3, with one unpaired electron and 45% of the atoms' spin on one Pd, it has 5 N at 2.07 to 2.35 Å and 3 Ga at 2.38 Å, and one Ga atom has moved 0.9 Å away from it. At a charge of 0, it has 3 N at 2.01 to 2.39 Å and 3 Ga at 2.19 to 2.43 Å, and one N atom has moved 0.7 Å away from it.", "From its element at 0 K, whatever else that would form, it costs 1.05 eV less.", "At a charge of +1 the defect can capture an electron from the conduction-band bottom, which frees 2.01 eV. The atoms then move, by 2.2 amu^½ Å in mass-weighted distance, and give 0.70 eV to phonons, so the emission peaks at 1.31 eV. Of that relaxation, 0.18 eV is the correction for the cell's size, mostly for the ions' polarisation beyond it. The motion and its forces are only those within the cell. By the forces that set off that motion, the phonons' mean energy is 57 meV, and so the Huang–Rhys factor is 12. That makes the band 0.47 eV wide at half its height in the cold, and 0.53 eV at 300 K. The two states' parabolas cross 0.61 eV up, which is the classical barrier to capture without light. Any error in HSE06's gap passes into these energies. Stiff modes rule the phonons' mean energy, so the Huang–Rhys factor is a lower bound. This isn't the light of a transition within Pd's own d or f shells, which wasn't calculated. In our tests of an earlier version of this method in GaN, emission peaks were 0.15 to 0.9 eV too low, or 4 to 26% of its gap.", "Where Pd has a partly filled d or f shell, its levels are less sure, since r²SCAN misplaces such a shell. No run was made at a negative charge, since the search stops where PBEsol shows no level of the defect's own for more electrons, so such a state isn't ruled out. That near the valence-band top, and at so high a charge, (+3/+2) may not lie in the gap at all, given the error of the correction for the cell's size.", "N₂ is taken as no richer than at 1000 K and 1 bar, and all else is at 0 K.", "At a charge of +4, where it isn't stable, the last carriers may be the band's own, which only so small a cell holds near the defect. The size correction reaches 3.9 eV in the first supercell, so the energy at a charge of +4 and +3 is less sure. The level (+3/+2) lies inside r²SCAN's own valence band, and would leave the gap if it moved with that edge to HSE06's. HSE06 often makes so wide a gap too narrow, by a few tenths of an eV or, in the widest, by over 2 eV, so levels may lie further from one edge or both than is given, and one just inside the true gap may be missed. The edges' error also passes into the formation energies of charged states, and of those with a shallow or localised carrier.", "The chemical potentials rest on energies at 0 K in r²SCAN, by our DFT code, of the elements, the host and any competing phases, each relaxed within its symmetry and searched for lower magnetic states in small cells. Those phases were picked from lists of known and predicted crystals by earlier calculations and learned potentials' estimates, so one may have been missed. Unmeasured cells that seem to be only the host with a little of the guest weren't counted."], "on HSE06": ["Our DFT code then relaxed the perfect cell and six of the defect's structures in HSE06, on the same lattice. The perfect cell's atoms hardly moved. The valence-band top and the gap of 3.21 eV are HSE06's by our DFT code for the crystal's own cell, whose atoms were relaxed likewise, but on a k-mesh and with its symmetry kept. That hardly changed the gap.", "At each structure's end our DFT code searched for a lower electronic state, with the net spin free. The atoms were held in that search, so it can miss a state that is lower only once they have moved. For the states that count it found none more than 0.03 eV lower.", "With r²SCAN, VASP also relaxed the states that are stable or nearly so in a larger supercell, of 140 atoms whose images lie 12.2 Å apart, and corrected them likewise. That changed their energies by −0.03 eV at +3, −0.01 eV at +2, −0.16 eV at +1 and −0.26 eV at 0. HSE06 wasn't run in that cell, and its energies at those charges are given the same changes. A still larger cell might move a level by up to as much again, either way. Any other charge takes the change of the nearest one that was repeated, or of that one's earlier structure where the larger cell chose another.", "As the Fermi level rises through the gap, the defect's charge goes from +2 to +1, then 0. (+2/+1) lies 0.80 eV above the valence-band top and 2.41 eV below the conduction-band bottom. (+1/0) lies 1.10 eV above the valence-band top and 2.12 eV below the conduction-band bottom. No negative state was found to be stable in the gap.", "Counting from the valence-band top, the study from r²SCAN's energies, in the same gap, has (+3/+2) at 0.09 eV; (+2/+1) at 0.83 eV; (+1/0) at 1.20 eV.", "At a charge of +2, with two unpaired electrons and 46% of the atoms' spin on one Pd, it has 5 N at 2.08 to 2.35 Å and 3 Ga at 2.34 to 2.43 Å, and one Ga atom has moved 0.9 Å away from it. At a charge of +1, with one unpaired electron and 74% of the atoms' spin on one N and one Pd, it has 3 N at 1.90 to 2.25 Å and 2 Ga at 2.23 to 2.30 Å. At a charge of 0, it has 3 N at 2.00 to 2.38 Å and 3 Ga at 2.16 to 2.44 Å.", "The defect's own relaxation in HSE06 gained 0.04 eV at +4, 0.03 eV at +3, 0.02 eV at +2, 0.02 eV at +1 and 0.02 eV at 0.", "At a charge of +1 the defect can capture an electron from the conduction-band bottom, which frees 2.12 eV. The atoms then move, by 2.3 amu^½ Å in mass-weighted distance, and give 0.78 eV to phonons, so the emission peaks at 1.34 eV. Of that relaxation, 0.18 eV is the correction for the cell's size, mostly for the ions' polarisation beyond it. The motion and its forces are only those within the cell. By the forces that set off that motion, the phonons' mean energy is 62 meV, and so the Huang–Rhys factor is 12. That makes the band 0.52 eV wide at half its height in the cold, and 0.57 eV at 300 K. The two states' parabolas cross 0.58 eV up, which is the classical barrier to capture without light. Any error in HSE06's gap passes into these energies. Stiff modes rule the phonons' mean energy, so the Huang–Rhys factor is a lower bound. This isn't the light of a transition within Pd's own d or f shells, which wasn't calculated. This hybrid's light, as it's calculated here, wasn't checked against measurement.", "Where Pd has a partly filled d or f shell, its levels are less sure, since its starting structures and spins come from semilocal functionals, and a hybrid too can misplace such a shell. No run was made at a negative charge, since the search stops where PBEsol shows no level of the defect's own for more electrons, so such a state isn't ruled out.", "HSE06 often makes so wide a gap too narrow, by a few tenths of an eV or, in the widest, by over 2 eV, so levels may lie further from one edge or both than is given, and one just inside the true gap may be missed.", "The search can miss holes that are trapped on separate anions, and the hybrid was given a further start for them only where its notes say so, on one choice of atoms. So a state with several holes may lie lower than any here, by some tenths of an eV or more, which would move or add levels on the valence band's side."], "on DD-RSH-CAM": ["Our DFT code then relaxed the perfect cell and six of the defect's structures in DD-RSH-CAM, on the same lattice. The perfect cell's atoms hardly moved. The valence-band top and the gap of 3.63 eV are DD-RSH-CAM's by our DFT code for the crystal's own cell, whose atoms were relaxed likewise, but on a k-mesh and with its symmetry kept. That hardly changed the gap. DD-RSH-CAM's share of exact exchange falls from 100% at short range to 18% at long range, which is the inverse of the crystal's electronic permittivity, and is half way between at 0.3 Å.", "At each structure's end our DFT code searched for a lower electronic state, with the net spin free. The atoms were held in that search, so it can miss a state that is lower only once they have moved. For the states that count it found none more than 0.03 eV lower.", "With r²SCAN, VASP also relaxed the states that are stable or nearly so in a larger supercell, of 140 atoms whose images lie 12.2 Å apart, and corrected them likewise. That changed their energies by −0.03 eV at +3, −0.01 eV at +2, −0.16 eV at +1 and −0.26 eV at 0. DD-RSH-CAM wasn't run in that cell, and its energies at those charges are given the same changes. A still larger cell might move a level by up to as much again, either way. Any other charge takes the change of the nearest one that was repeated, or of that one's earlier structure where the larger cell chose another.", "As the Fermi level rises through the gap, the defect's charge goes from +3 to +2, then +1, then 0. (+3/+2) lies 0.03 eV above the valence-band top and 3.60 eV below the conduction-band bottom. (+2/+1) lies 1.37 eV above the valence-band top and 2.26 eV below the conduction-band bottom. (+1/0) lies 1.48 eV above the valence-band top and 2.15 eV below the conduction-band bottom. No negative state was found to be stable in the gap.", "Counting from the valence-band top, the study from r²SCAN's energies, in HSE06's gap of 3.2 eV, has (+3/+2) at 0.09 eV; (+2/+1) at 0.83 eV; (+1/0) at 1.20 eV. That puts (+3/+2) 3.13 eV, (+2/+1) 2.39 eV and (+1/0) 2.01 eV below HSE06's conduction-band bottom.", "At a charge of +2, with two unpaired electrons and 48% of the atoms' spin on one Pd, it has 5 N at 2.08 to 2.34 Å and 3 Ga at 2.35 to 2.43 Å, and one Ga atom has moved 0.9 Å away from it. At a charge of +3, with one unpaired electron and 44% of the atoms' spin on one Pd, it has 5 N at 2.04 to 2.33 Å and 3 Ga at 2.39 Å, and one Ga atom has moved 0.9 Å away from it. At a charge of +1, with one unpaired electron and 77% of the atoms' spin on one N and one Pd, it has 3 N at 1.90 to 2.26 Å and 2 Ga at 2.22 to 2.29 Å. At a charge of 0, it has 3 N at 1.99 to 2.38 Å and 3 Ga at 2.18 to 2.43 Å.", "The defect's own relaxation in DD-RSH-CAM gained 0.07 eV at +4, 0.04 eV at +3, 0.03 eV at +2, 0.03 eV at +1 and 0.03 eV at 0.", "At a charge of +1 the defect can capture an electron from the conduction-band bottom, which frees 2.15 eV. The atoms then move, by 2.3 amu^½ Å in mass-weighted distance, and give 0.82 eV to phonons, so the emission peaks at 1.34 eV. Of that relaxation, 0.18 eV is the correction for the cell's size, mostly for the ions' polarisation beyond it. The motion and its forces are only those within the cell. By the forces that set off that motion, the phonons' mean energy is 62 meV, and so the Huang–Rhys factor is 13. That makes the band 0.53 eV wide at half its height in the cold, and 0.58 eV at 300 K. The two states' parabolas cross 0.55 eV up, which is the classical barrier to capture without light. Any error in DD-RSH-CAM's gap passes into these energies. Stiff modes rule the phonons' mean energy, so the Huang–Rhys factor is a lower bound. This isn't the light of a transition within Pd's own d or f shells, which wasn't calculated. This hybrid's light, as it's calculated here, wasn't checked against measurement.", "Where Pd has a partly filled d or f shell, its levels are less sure, since its starting structures and spins come from semilocal functionals, and a hybrid too can misplace such a shell. No run was made at a negative charge, since the search stops where PBEsol shows no level of the defect's own for more electrons, so such a state isn't ruled out. That near the valence-band top, and at so high a charge, (+3/+2) may not lie in the gap at all, given the error of the correction for the cell's size.", "The charge +1 is stable by only 0.05 eV, which is within this method's error, so it may not be stable at all.", "The search can miss holes that are trapped on separate anions, and the hybrid was given a further start for them only where its notes say so, on one choice of atoms. So a state with several holes may lie lower than any here, by some tenths of an eV or more, which would move or add levels on the valence band's side."]}, "run_times": ["HSE06 single point, with a search for lower states, in our DFT code, 2 runs (72 to 73 atoms): 183 to 202 s each on 8 vCPUs (AMD EPYC, Intel Xeon).", "HSE06 relaxation, with a search for lower states, in our DFT code, 2 runs (72 to 73 atoms): 93 to 1,632 s each on 8 vCPUs (AMD EPYC, Intel Xeon).", "HSE06 band edges of the host in our DFT code (4 atoms): 6 s on 16 vCPUs (AMD EPYC).", "HSE06 relaxation of the host's own cell in our DFT code (4 atoms): 14 s on 8 vCPUs (Intel Xeon).", "HSE06 band edges of the host in our DFT code (4 atoms): 13 s on 8 vCPUs (AMD EPYC).", "HSE06 relaxation, with a search for lower states, in our DFT code, 5 runs (73 atoms): 16 to 42 s each on one H200.", "DD-RSH-CAM single point, with a search for lower states, in our DFT code, 2 runs (72 to 73 atoms): 200 to 326 s each on 8 vCPUs (AMD EPYC, Intel Xeon).", "DD-RSH-CAM relaxation, with a search for lower states, in our DFT code, 2 runs (72 to 73 atoms): 157 to 1,369 s each on 8 vCPUs (AMD EPYC, Intel Xeon).", "DD-RSH-CAM band edges of the host in our DFT code (4 atoms): 7 s on 16 vCPUs (AMD EPYC).", "DD-RSH-CAM relaxation of the host's own cell in our DFT code (4 atoms): 15 s on 8 vCPUs (AMD EPYC).", "DD-RSH-CAM band edges of the host in our DFT code (4 atoms): 21 s on 8 vCPUs (Intel Xeon).", "DD-RSH-CAM relaxation, with a search for lower states, in our DFT code, 5 runs (73 atoms): 27 to 52 s each on one H200.", "HSE06 single point of a reference in our DFT code (1 atoms): 34 s on 8 vCPUs (Intel Xeon).", "r²SCAN single point, with a search for lower states, in our DFT code, 5 runs (72 to 73 atoms): 39 to 225 s each on 8 vCPUs (AMD EPYC, Intel Xeon).", "r²SCAN single point of a reference in our DFT code (1 atoms): 3 s on 8 vCPUs (AMD EPYC).", "G₀W₀ of the host in our DFT code (4 atoms): 4 s on 32 vCPUs (AMD EPYC).", "G₀W₀ of a doped supercell in our DFT code (73 atoms): 339 s on 16 vCPUs (Intel Xeon)."]}